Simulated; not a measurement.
{"formula": "BaSrIn2", "space_group": "P4/mmm", "property": "relaxed structure and formation energy", "method": {"name": "r²SCAN", "program": "dft", "known_error": "On alloys and other crystals with few anions or none in our tests, it missed measured formation enthalpies by 0.05 eV per atom and volumes by 1.5% on average. Its competing phases and elements may have used any of our builds. Put on one zero, their energies agreed within 0.13 meV per atom in nine of ten, but about one magnetic run in fifty ended in another state."}, "notes": ["A learned potential took the relaxation's first steps, and DFT finished it. No distortion of lower symmetry was looked for, except any that an order of spins or orbitals brings, so the crystal may be unstable against one.", "The hull is built from a list of measured and predicted phases of these elements, in the same method. Most of those were relaxed by a learned potential and then loosely by DFT, which in a few left the potential's cell as it was.", "The states at the Fermi level are averaged over about 0.1 eV.", "The formation energy is relative to bcc Ba, fcc Sr (ferromagnetic in r²SCAN, unlike the real metal; the moments lower that metal by about 8 meV per Sr atom) and tetragonal In."], "caution": "Some of these results are doubtful; see the notes after them.", "structure": {"cell": {"a": 4.179, "c": 8.251}, "sites": [["Ba", "1a", 0, 0, 0], ["Sr", "1b", 0, 0, 0.5], ["In", "2h", 0.5, 0.5, 0.2813]], "relaxed_in": "r²SCAN", "before_relaxation": {"source": "a calculated one from the Alexandria database", "space_group": "P4/mmm", "cell": {"a": 4.186, "c": 8.316}, "sites": [["Ba", "1a", 0, 0, 0], ["Sr", "1b", 0, 0, 0.5], ["In", "2h", 0.5, 0.5, 0.2781]]}}, "values": {"formation_energy_eV_per_atom": -0.543, "energy_above_hull_meV_per_atom": 29, "cohesive_energy_eV_per_atom": 2.7, "band_gap_eV": 0.0, "states_at_fermi_level_per_eV_per_atom": 0.5, "unenhanced_sommerfeld_coefficient_mJ_per_K2_per_mol_of_atoms": 1.18, "density_g_per_cm3": 5.24, "volume_Å3_per_atom": 36.03, "magnetic_order": "none", "dimensions_of_bonding": 3, "is_polar": false, "nearest_neighbours_Å": {"Sr–In": 3.46, "Ba–In": 3.76}, "neighbours": {"Ba": "8 In at 3.76 Å, 2 Sr at 4.13 Å and 4 Ba at 4.18 Å", "Sr": "8 In at 3.46 Å and 2 Ba at 4.13 Å", "In": "4 Sr at 3.46 Å, 1 In at 3.61 Å and 4 Ba at 3.76 Å"}, "lowest_mixture_of_other_formulas": [{"formula": "BaIn", "space_group": "Cmcm", "share_of_atoms": 0.5, "formation_energy_eV_per_atom": -0.579, "structure_is_from": "the Materials Project"}, {"formula": "SrIn", "space_group": "Fdd2", "share_of_atoms": 0.5, "formation_energy_eV_per_atom": -0.564, "structure_is_from": "the Materials Project"}], "energy_above_that_mixture_meV_per_atom": 29}, "notes_on_the_results": {"notes": ["Learned potentials relaxed some other structures of this formula and put them higher, and DFT didn't calculate them, so one may still be lower. The nearest is in space group Fm-3m, and is estimated to lie about 15 meV per atom higher.", "The relaxed crystal is itself among the listed phases, one from Alexandria.", "No moments survive from a start with parallel spins."]}, "run_times": {"relaxation_and_ground_state": ["The learned potential PET-MAD, first guess at the structure, which DFT may not use (4 atoms): 8 s on 4 vCPUs (AMD EPYC).", "r²SCAN single point, 3 runs (4 atoms): from 6 s (216 k-points, light settings) to 9 s (216 k-points, spin-polarised, light settings) on 4 vCPUs (AMD EPYC), summing to 23 s.", "r²SCAN relaxation (4 atoms, 294 k-points, 5 steps): 12 s on 4 vCPUs (AMD EPYC).", "r²SCAN relaxation (4 atoms, 1,440 k-points, 5 steps): 12 s on 16 vCPUs (AMD EPYC).", "r²SCAN single point with band energies (4 atoms, 294 k-points, bands at 160 k-points): 10 s on 4 vCPUs (AMD EPYC).", "Together these used 6.7 vCPU-minutes."]}}